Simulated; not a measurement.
{"material": "amorphous Hf₀.₈Mg₀.₂O₁.₈ on Si", "family": "amorphous insulators on silicon, germanium and other cubic channels", "design": {"channel": "Si", "host": "Hf", "guest": "Mg", "share": 0.2, "nitrogen": 0}, "what": "one periodic stack of amorphous Hf₀.₈Mg₀.₂O₁.₈ and Si(001), with two interfaces", "formula": "Hf32Mg8O88Si88", "method": "A stack is periodic, with two abrupt interfaces on Si(001), and has no native oxide, interlayer, hydrogen or fixed charge. The insulator has just enough extra anions to take the electrons of the faces' cut bonds. The insulator was melted and quenched between the faces by the learned potential PET-MAD, with every mass set to 25 u, under restraints that keep the channel whole, its back bonds free of anions, the anions apart and the film unpolarised. Then r²SCAN relaxed it for up to about eight steps at one k-point, with the channel's inner planes held, and lined up the two sides by the potentials at their atoms. The insulator's edges are medians over 6 cells of the glass alone, which PET-MAD quenched and r²SCAN relaxed. They are from PBE0 with 1/ε∞ of exact exchange, in one snapshot of PET-MAD's zero-point and 300 K vibrations. The channel's edges are HSE06's at r²SCAN's lattice, with the valence edge raised as spin–orbit coupling raises r²SCAN's. The code is our DFT code, but for the channel's lattice and spin–orbit shift and the glass's ε∞, which are VASP's.", "check_against_measurements": {"summary": "This method failed its check, against internal photoemission from one group on 12 channels and photoemission from seven groups on silicon. Between channels, a change in the insulator's conduction edge over the channel's valence edge was 0.68 eV off (root mean square), where 0.5 was allowed and predicting no change gives 0.70. A change of insulator was 0.69 eV off for electrons, against 0.64, and 0.87 for holes, against 0.92. Without silica, both were about twice as far off as predicting no change. Against internal photoemission, the conduction edges of insulators other than silica lay 0.5 eV too low on silicon, on average, and 0.5 eV too high on germanium. Barriers for holes were 0.7 eV too high on average, and Al₂O₃'s and HfO₂'s on silicon 0.9 to 2.3 eV too high. Nine of the alloy channels weren't compared, SiGe among them. The channel's gap, which the barrier for electrons subtracts, is unchecked, as are the density, the permittivity and the bonds.", "properties": {}}, "caveats": ["The potential feels no long-range field, and it sets where the ions near the interface end up, and so the interface's dipole. Melting eight pairs again in r²SCAN moved their mean barriers by up to 0.7 eV, and the standard errors leave that out.", "A stack has a gap if r²SCAN gives it over 0.3 eV at its one k-point. The others are averaged in, and the mean is unsound if they are the majority.", "By our own rule, a cell is partly crystallised if its cations' strongest Bragg peak is over half a perfect crystal's. Glassy ones have 0.15 to 0.4 of it, and some lie between.", "The hybrid's gaps of these glasses can miss those of real films by about 2 eV either way. Silica's is 9.9 eV against a measured 8.9 (Afanas'ev and Stesmans, 2000)."], "against_photoemission": "This very pair wasn't compared. In the check's HfO₂ on Si, the insulator's conduction edge over the channel's valence edge is 0.65 eV below the median of 3 series of measurements (whose values span 0.1 eV), and the barrier for holes is 1.12 eV above the median of 6 series of measurements (whose values span 0.6 eV). In the check's Hf₀.₉Si₀.₁O₂ on Si, the insulator's conduction edge over the channel's valence edge is 0.25 eV below one group's measured value, and the barrier for holes is 0.63 eV above one group's measured value. This design may miss by another amount.", "this_stack": {"electron_barrier_ev": 1.948, "hole_barrier_ev": 3.124, "r2scan_gap_at_one_k_point_ev": 1.248}, "mean_of_all_stacks": {"electron_barrier_ev": 1.671, "hole_barrier_ev": 3.401, "percent_with_a_gap": 90.0}, "partly_crystallised": false, "strongest_bragg_peak_of_the_cations": 0.388, "mean_atom_of_the_channel_faces": {"bonds_to_insulator_anions": 2.062, "bonds_to_insulator_cations": 0.062, "bonds_along_the_face": 0.0, "share_with_under_four_bonds": 0.0}, "largest_force_left_ev_angstrom": 0.1, "quench_ps": 13.8, "structure_from_learned_potential": {"lattice_angstrom": [[10.88, 0.0, 0.0], [0.0, 10.88, 0.0], [0.0, 0.0, 29.482]], "sites_fractional": [["Si", 0.9791, 0.9793, 0.4686], ["Si", 0.2608, 0.2677, 0.4634], ["Si", 0.965, 0.4699, 0.4595], ["Si", 0.2691, 0.7736, 0.46], ["Si", 0.4782, 0.9831, 0.466], ["Si", 0.7557, 0.2663, 0.464], ["Si", 0.4713, 0.4712, 0.4609], ["Si", 0.7759, 0.768, 0.4629], ["Si", 0.1193, 0.3712, 0.4162], ["Si", 0.372, 0.1246, 0.4183], ["Si", 0.1239, 0.8828, 0.4173], ["Si", 0.3744, 0.6249, 0.4165], ["Si", 0.6198, 0.3723, 0.4153], ["Si", 0.8715, 0.1224, 0.4204], ["Si", 0.6257, 0.8764, 0.4196], ["Si", 0.8735, 0.6249, 0.4148], ["Si", 0.9965, 0.2441, 0.3706], ["Si", 0.2488, 0.0027, 0.3699], ["Si", 0.0035, 0.7504, 0.3701], ["Si", 0.2456, 0.5009, 0.3702], ["Si", 0.4987, 0.2451, 0.3697], ["Si", 0.7479, 0.0012, 0.3713], ["Si", 0.5025, 0.7498, 0.3709], ["Si", 0.746, 0.4998, 0.3693], ["Si", 0.125, 0.125, 0.3229], ["Si", 0.375, 0.375, 0.3229], ["Si", 0.125, 0.625, 0.3229], ["Si", 0.375, 0.875, 0.3229], ["Si", 0.625, 0.125, 0.3229], ["Si", 0.875, 0.375, 0.3229], ["Si", 0.625, 0.625, 0.3229], ["Si", 0.875, 0.875, 0.3229], ["Si", 0.0, 0.0, 0.2768], ["Si", 0.25, 0.25, 0.2768], ["Si", 0.0, 0.5, 0.2768], ["Si", 0.25, 0.75, 0.2768], ["Si", 0.5, 0.0, 0.2768], ["Si", 0.75, 0.25, 0.2768], ["Si", 0.5, 0.5, 0.2768], ["Si", 0.75, 0.75, 0.2768], ["Si", 0.125, 0.375, 0.2306], ["Si", 0.375, 0.125, 0.2306], ["Si", 0.125, 0.875, 0.2306], ["Si", 0.375, 0.625, 0.2306], ["Si", 0.625, 0.375, 0.2306], ["Si", 0.875, 0.125, 0.2306], ["Si", 0.625, 0.875, 0.2306], ["Si", 0.875, 0.625, 0.2306], ["Si", 0.0, 0.25, 0.1845], ["Si", 0.25, 0.0, 0.1845], ["Si", 0.0, 0.75, 0.1845], ["Si", 0.25, 0.5, 0.1845], ["Si", 0.5, 0.25, 0.1845], ["Si", 0.75, 0.0, 0.1845], ["Si", 0.5, 0.75, 0.1845], ["Si", 0.75, 0.5, 0.1845], ["Si", 0.125, 0.125, 0.1384], ["Si", 0.375, 0.375, 0.1384], ["Si", 0.125, 0.625, 0.1384], ["Si", 0.375, 0.875, 0.1384], ["Si", 0.625, 0.125, 0.1384], ["Si", 0.875, 0.375, 0.1384], ["Si", 0.625, 0.625, 0.1384], ["Si", 0.875, 0.875, 0.1384], ["Si", 0.0039, 0.9969, 0.0909], ["Si", 0.2543, 0.2475, 0.0936], ["Si", 0.9972, 0.5007, 0.0922], ["Si", 0.2498, 0.7507, 0.0902], ["Si", 0.4972, 0.0041, 0.0907], ["Si", 0.7478, 0.25, 0.0886], ["Si", 0.5055, 0.4927, 0.0906], ["Si", 0.7514, 0.7488, 0.095], ["Si", 0.1322, 0.3777, 0.0499], ["Si", 0.3752, 0.133, 0.0433], ["Si", 0.1255, 0.8719, 0.0406], ["Si", 0.3813, 0.6236, 0.0464], ["Si", 0.6202, 0.3661, 0.0374], ["Si", 0.8791, 0.1224, 0.0444], ["Si", 0.6415, 0.884, 0.05], ["Si", 0.8613, 0.6183, 0.0474], ["Si", 0.0173, 0.2468, 0.0042], ["Si", 0.2211, 0.0358, 0.9966], ["Si", 0.9786, 0.7449, 0.0019], ["Si", 0.2797, 0.4734, 0.0023], ["Si", 0.485, 0.2558, 0.982], ["Si", 0.7896, 0.9676, 0.9976], ["Si", 0.5279, 0.7471, 0.0092], ["Si", 0.72, 0.5255, 0.9933], ["O", 0.6493, 0.1341, 0.7816], ["Hf", 0.1356, 0.1322, 0.5652], ["O", 0.2679, 0.4861, 0.8439], ["O", 0.419, 0.694, 0.5554], ["O", 0.1993, 0.946, 0.6841], ["O", 0.1084, 0.1384, 0.979], ["O", 0.3986, 0.8147, 0.8], ["Hf", 0.8113, 0.6077, 0.854], ["Mg", 0.6708, 0.3794, 0.9025], ["O", 0.9703, 0.3425, 0.9652], ["Hf", 0.5026, 0.7709, 0.7419], ["O", 0.3677, 0.1599, 0.7802], ["Hf", 0.4489, 0.9686, 0.9194], ["O", 0.0429, 0.7735, 0.5849], ["Mg", 0.1514, 0.8873, 0.6218], ["O", 0.3037, 0.4555, 0.6533], ["Mg", 0.6852, 0.8429, 0.8296], ["O", 0.1042, 0.9704, 0.8666], ["Hf", 0.7382, 0.3068, 0.7982], ["Hf", 0.6784, 0.4374, 0.6336], ["Hf", 0.0984, 0.5809, 0.817], ["O", 0.8377, 0.4217, 0.7549], ["O", 0.0068, 0.5175, 0.5096], ["Hf", 0.3809, 0.6487, 0.8404], ["O", 0.4885, 0.2649, 0.5874], ["Hf", 0.0037, 0.0462, 0.811], ["O", 0.3749, 0.8723, 0.4846], ["O", 0.5514, 0.8388, 0.6744], ["O", 0.3614, 0.0419, 0.8628], ["O", 0.9938, 0.5395, 0.8768], ["O", 0.5999, 0.8151, 0.5744], ["O", 0.6924, 0.2157, 0.5102], ["Hf", 0.8797, 0.1502, 0.626], ["O", 0.2355, 0.5453, 0.5815], ["O", 0.463, 0.6063, 0.7832], ["O", 0.9782, 0.2581, 0.5823], ["Hf", 0.495, 0.4762, 0.7334], ["O", 0.1663, 0.9554, 0.7816], ["Hf", 0.124, 0.1396, 0.8999], ["O", 0.5153, 0.0102, 0.6095], ["O", 0.1918, 0.7184, 0.5015], ["O", 0.7639, 0.0291, 0.5854], ["O", 0.4934, 0.8279, 0.964], ["O", 0.7133, 0.6703, 0.8005], ["O", 0.203, 0.7183, 0.8474], ["O", 0.9409, 0.9552, 0.7546], ["O", 0.8267, 0.7896, 0.6188], ["O", 0.761, 0.4913, 0.9422], ["Mg", 0.0644, 0.8191, 0.7301], ["Hf", 0.3586, 0.4031, 0.9047], ["Hf", 0.6147, 0.1484, 0.5662], ["O", 0.2612, 0.9925, 0.5756], ["O", 0.3638, 0.1349, 0.6784], ["O", 0.8789, 0.8681, 0.4838], ["Mg", 0.5593, 0.6966, 0.9186], ["O", 0.5367, 0.5183, 0.5059], ["Hf", 0.2623, 0.8945, 0.8381], ["O", 0.5417, 0.5622, 0.6153], ["O", 0.916, 0.2197, 0.6855], ["O", 0.7359, 0.4979, 0.5724], ["O", 0.8612, 0.3692, 0.4814], ["O", 0.2401, 0.5247, 0.9507], ["O", 0.6147, 0.6386, 0.9835], ["O", 0.4059, 0.9364, 0.7292], ["O", 0.3176, 0.4214, 0.7473], ["Hf", 0.5012, 0.1417, 0.828], ["O", 0.382, 0.6443, 0.6969], ["O", 0.1361, 0.1869, 0.8337], ["Hf", 0.2577, 0.0639, 0.7342], ["O", 0.9434, 0.143, 0.8909], ["O", 0.4071, 0.8033, 0.8849], ["O", 0.1995, 0.2103, 0.5082], ["O", 0.9941, 0.5247, 0.5979], ["Hf", 0.9941, 0.3178, 0.7334], ["O", 0.7264, 0.699, 0.5068], ["Mg", 0.1273, 0.4096, 0.6215], ["O", 0.891, 0.1885, 0.7832], ["Mg", 0.9201, 0.9081, 0.5667], ["O", 0.2183, 0.253, 0.6088], ["O", 0.1541, 0.6671, 0.7589], ["O", 0.1234, 0.6804, 0.6655], ["Mg", 0.8946, 0.4133, 0.5549], ["O", 0.6537, 0.8806, 0.7628], ["O", 0.8081, 0.5307, 0.6671], ["Hf", 0.9409, 0.6584, 0.6435], ["O", 0.1458, 0.2084, 0.7452], ["O", 0.468, 0.5552, 0.8914], ["O", 0.0192, 0.0207, 0.5194], ["O", 0.3538, 0.3502, 0.9817], ["O", 0.7558, 0.0188, 0.6783], ["O", 0.18, 0.3217, 0.9105], ["Hf", 0.7667, 0.0168, 0.7453], ["O", 0.8327, 0.9708, 0.8355], ["Hf", 0.607, 0.629, 0.5513], ["Hf", 0.4215, 0.8797, 0.5598], ["O", 0.3649, 0.3717, 0.4756], ["O", 0.4947, 0.1194, 0.9564], ["O", 0.7512, 0.439, 0.8478], ["O", 0.7079, 0.7337, 0.8847], ["O", 0.5802, 0.3681, 0.7764], ["O", 0.0207, 0.6409, 0.9652], ["O", 0.7267, 0.2608, 0.6115], ["O", 0.2658, 0.0096, 0.9438], ["Hf", 0.3996, 0.9504, 0.6621], ["O", 0.0924, 0.4149, 0.7868], ["O", 0.5363, 0.3734, 0.6757], ["O", 0.5228, 0.3376, 0.9343], ["O", 0.0754, 0.4342, 0.6896], ["O", 0.5912, 0.996, 0.8688], ["O", 0.3356, 0.8118, 0.6216], ["Hf", 0.0603, 0.4794, 0.9343], ["O", 0.0172, 0.0249, 0.6098], ["O", 0.4008, 0.2892, 0.8518], ["O", 0.5151, 0.0239, 0.5187], ["O", 0.7436, 0.0219, 0.9493], ["O", 0.9311, 0.636, 0.8007], ["O", 0.9117, 0.7197, 0.7097], ["Hf", 0.7692, 0.0752, 0.8861], ["Hf", 0.382, 0.2868, 0.6402], ["Hf", 0.2101, 0.5574, 0.7085], ["O", 0.6747, 0.2238, 0.8631], ["Hf", 0.7992, 0.6064, 0.7427], ["O", 0.6225, 0.6155, 0.72], ["Hf", 0.6813, 0.8958, 0.6296], ["Hf", 0.2524, 0.3118, 0.8002], ["O", 0.8859, 0.8558, 0.984], ["Hf", 0.1048, 0.6293, 0.5503], ["Hf", 0.3682, 0.6223, 0.6205]]}, "structure_after_r2scan": {"lattice_angstrom": [[10.88, 0.0, 0.0], [0.0, 10.88, 0.0], [0.0, 0.0, 29.482]], "sites_fractional": [["Si", 0.9804, 0.9811, 0.467], ["Si", 0.2623, 0.2695, 0.4626], ["Si", 0.9661, 0.4714, 0.4587], ["Si", 0.2689, 0.7746, 0.4595], ["Si", 0.479, 0.984, 0.4647], ["Si", 0.7567, 0.2668, 0.4628], ["Si", 0.4724, 0.4729, 0.4601], ["Si", 0.7767, 0.7695, 0.4618], ["Si", 0.1201, 0.3723, 0.4159], ["Si", 0.3724, 0.1259, 0.418], ["Si", 0.1248, 0.8836, 0.4168], ["Si", 0.3742, 0.6259, 0.4164], ["Si", 0.6201, 0.3733, 0.4149], ["Si", 0.8723, 0.1232, 0.4197], ["Si", 0.626, 0.8771, 0.4191], ["Si", 0.8737, 0.6258, 0.4144], ["Si", 0.9974, 0.2452, 0.3701], ["Si", 0.2499, 0.0032, 0.3693], ["Si", 0.0039, 0.7506, 0.3697], ["Si", 0.2464, 0.5013, 0.3699], ["Si", 0.4992, 0.2458, 0.3692], ["Si", 0.7487, 0.0014, 0.3706], ["Si", 0.5023, 0.7501, 0.3705], ["Si", 0.7466, 0.4999, 0.3689], ["Si", 0.125, 0.125, 0.3229], ["Si", 0.375, 0.375, 0.3229], ["Si", 0.125, 0.625, 0.3229], ["Si", 0.375, 0.875, 0.3229], ["Si", 0.625, 0.125, 0.3229], ["Si", 0.875, 0.375, 0.3229], ["Si", 0.625, 0.625, 0.3229], ["Si", 0.875, 0.875, 0.3229], ["Si", 0.0, 0.0, 0.2768], ["Si", 0.25, 0.25, 0.2768], ["Si", 0.0, 0.5, 0.2768], ["Si", 0.25, 0.75, 0.2768], ["Si", 0.5, 0.0, 0.2768], ["Si", 0.75, 0.25, 0.2768], ["Si", 0.5, 0.5, 0.2768], ["Si", 0.75, 0.75, 0.2768], ["Si", 0.125, 0.375, 0.2306], ["Si", 0.375, 0.125, 0.2306], ["Si", 0.125, 0.875, 0.2306], ["Si", 0.375, 0.625, 0.2306], ["Si", 0.625, 0.375, 0.2306], ["Si", 0.875, 0.125, 0.2306], ["Si", 0.625, 0.875, 0.2306], ["Si", 0.875, 0.625, 0.2306], ["Si", 0.0, 0.25, 0.1845], ["Si", 0.25, 0.0, 0.1845], ["Si", 0.0, 0.75, 0.1845], ["Si", 0.25, 0.5, 0.1845], ["Si", 0.5, 0.25, 0.1845], ["Si", 0.75, 0.0, 0.1845], ["Si", 0.5, 0.75, 0.1845], ["Si", 0.75, 0.5, 0.1845], ["Si", 0.125, 0.125, 0.1384], ["Si", 0.375, 0.375, 0.1384], ["Si", 0.125, 0.625, 0.1384], ["Si", 0.375, 0.875, 0.1384], ["Si", 0.625, 0.125, 0.1384], ["Si", 0.875, 0.375, 0.1384], ["Si", 0.625, 0.625, 0.1384], ["Si", 0.875, 0.875, 0.1384], ["Si", 0.004, 0.997, 0.0908], ["Si", 0.2545, 0.2476, 0.0932], ["Si", 0.997, 0.5011, 0.0922], ["Si", 0.2494, 0.7514, 0.0903], ["Si", 0.4965, 0.0051, 0.0905], ["Si", 0.7479, 0.2504, 0.0886], ["Si", 0.5057, 0.4931, 0.0902], ["Si", 0.751, 0.7492, 0.095], ["Si", 0.1314, 0.379, 0.0492], ["Si", 0.3763, 0.1348, 0.0419], ["Si", 0.1262, 0.873, 0.0403], ["Si", 0.381, 0.6257, 0.0463], ["Si", 0.6228, 0.3684, 0.0367], ["Si", 0.8786, 0.1225, 0.0442], ["Si", 0.6411, 0.8853, 0.0498], ["Si", 0.8628, 0.6201, 0.0475], ["Si", 0.0179, 0.2461, 0.0038], ["Si", 0.2222, 0.0359, 0.9967], ["Si", 0.9795, 0.7462, 0.0025], ["Si", 0.279, 0.4764, 0.0018], ["Si", 0.4865, 0.2583, 0.983], ["Si", 0.7904, 0.9666, 0.9974], ["Si", 0.5289, 0.7476, 0.009], ["Si", 0.7227, 0.5286, 0.9939], ["O", 0.6517, 0.1377, 0.781], ["Hf", 0.1373, 0.1349, 0.5646], ["O", 0.2699, 0.4894, 0.8427], ["O", 0.4213, 0.6968, 0.5541], ["O", 0.2034, 0.9531, 0.6822], ["O", 0.1102, 0.1387, 0.9787], ["O", 0.4012, 0.82, 0.7993], ["Hf", 0.8132, 0.6104, 0.8553], ["Mg", 0.6767, 0.3786, 0.9036], ["O", 0.9703, 0.3377, 0.9635], ["Hf", 0.503, 0.7745, 0.7411], ["O", 0.3708, 0.1634, 0.7797], ["Hf", 0.4516, 0.9723, 0.92], ["O", 0.0425, 0.776, 0.5844], ["Mg", 0.1528, 0.8895, 0.6211], ["O", 0.305, 0.4594, 0.6522], ["Mg", 0.6857, 0.8452, 0.8293], ["O", 0.1062, 0.9747, 0.8658], ["Hf", 0.7419, 0.3094, 0.7987], ["Hf", 0.6793, 0.4383, 0.6324], ["Hf", 0.0992, 0.5832, 0.8175], ["O", 0.8395, 0.4236, 0.7547], ["O", 0.0092, 0.5181, 0.5088], ["Hf", 0.382, 0.6527, 0.8401], ["O", 0.4925, 0.2685, 0.5874], ["Hf", 0.0061, 0.0498, 0.8103], ["O", 0.3759, 0.8736, 0.4831], ["O", 0.5524, 0.8414, 0.6734], ["O", 0.3634, 0.0466, 0.8629], ["O", 0.9962, 0.5426, 0.8773], ["O", 0.6015, 0.817, 0.5739], ["O", 0.6946, 0.2166, 0.5093], ["Hf", 0.8821, 0.1519, 0.6257], ["O", 0.2364, 0.5521, 0.5809], ["O", 0.4599, 0.6102, 0.7819], ["O", 0.9795, 0.2591, 0.5814], ["Hf", 0.4985, 0.4777, 0.7338], ["O", 0.1713, 0.9604, 0.7812], ["Hf", 0.1244, 0.1431, 0.8995], ["O", 0.5181, 0.0134, 0.6084], ["O", 0.1919, 0.7226, 0.5018], ["O", 0.766, 0.0303, 0.5847], ["O", 0.494, 0.8285, 0.9636], ["O", 0.7133, 0.6712, 0.8017], ["O", 0.2048, 0.7222, 0.8462], ["O", 0.9441, 0.9577, 0.7538], ["O", 0.8262, 0.7893, 0.6194], ["O", 0.7656, 0.4944, 0.9427], ["Mg", 0.0648, 0.8188, 0.7296], ["Hf", 0.3626, 0.4066, 0.905], ["Hf", 0.6173, 0.15, 0.5657], ["O", 0.2628, 0.9953, 0.5747], ["O", 0.3683, 0.1399, 0.6778], ["O", 0.8801, 0.8702, 0.4818], ["Mg", 0.5598, 0.7, 0.9184], ["O", 0.5403, 0.5207, 0.5046], ["Hf", 0.2651, 0.8985, 0.838], ["O", 0.543, 0.5631, 0.6142], ["O", 0.9215, 0.2233, 0.6845], ["O", 0.7384, 0.4997, 0.5717], ["O", 0.8621, 0.3704, 0.4797], ["O", 0.2399, 0.5278, 0.9502], ["O", 0.6158, 0.6396, 0.9832], ["O", 0.4067, 0.9394, 0.7282], ["O", 0.3204, 0.4233, 0.7463], ["Hf", 0.5027, 0.1461, 0.8281], ["O", 0.3816, 0.6491, 0.6954], ["O", 0.1372, 0.1915, 0.8331], ["Hf", 0.2604, 0.0687, 0.7332], ["O", 0.9438, 0.144, 0.8896], ["O", 0.409, 0.8073, 0.8839], ["O", 0.2011, 0.2124, 0.5075], ["O", 0.9955, 0.5262, 0.5977], ["Hf", 0.9965, 0.3218, 0.7329], ["O", 0.7299, 0.7018, 0.5065], ["Mg", 0.1301, 0.4125, 0.6212], ["O", 0.8942, 0.1917, 0.7825], ["Mg", 0.9224, 0.9115, 0.5658], ["O", 0.2214, 0.256, 0.6077], ["O", 0.1536, 0.6683, 0.7589], ["O", 0.1227, 0.6858, 0.6659], ["Mg", 0.8968, 0.4149, 0.5543], ["O", 0.6568, 0.8817, 0.7618], ["O", 0.8083, 0.5298, 0.6664], ["Hf", 0.9405, 0.6584, 0.6438], ["O", 0.1477, 0.2122, 0.7444], ["O", 0.4682, 0.5592, 0.8912], ["O", 0.0207, 0.0228, 0.518], ["O", 0.3566, 0.3556, 0.9815], ["O", 0.7577, 0.0213, 0.6781], ["O", 0.1828, 0.324, 0.9096], ["Hf", 0.7686, 0.0191, 0.7454], ["O", 0.8334, 0.9735, 0.834], ["Hf", 0.6096, 0.6307, 0.5504], ["Hf", 0.4232, 0.882, 0.5587], ["O", 0.3662, 0.3735, 0.4752], ["O", 0.4973, 0.123, 0.9555], ["O", 0.7534, 0.4419, 0.8482], ["O", 0.7097, 0.7381, 0.8852], ["O", 0.584, 0.3709, 0.7766], ["O", 0.0218, 0.6422, 0.9655], ["O", 0.7294, 0.2619, 0.6106], ["O", 0.2683, 0.0094, 0.9438], ["Hf", 0.4011, 0.9545, 0.661], ["O", 0.0943, 0.4187, 0.7862], ["O", 0.5385, 0.3768, 0.6755], ["O", 0.5246, 0.3397, 0.9338], ["O", 0.0772, 0.4388, 0.6891], ["O", 0.5929, 0.998, 0.8678], ["O", 0.3379, 0.8147, 0.6207], ["Hf", 0.0597, 0.4802, 0.9351], ["O", 0.0186, 0.0265, 0.609], ["O", 0.4034, 0.2933, 0.8514], ["O", 0.5172, 0.0245, 0.5173], ["O", 0.7443, 0.0213, 0.949], ["O", 0.9311, 0.6376, 0.8012], ["O", 0.9113, 0.7193, 0.7101], ["Hf", 0.7703, 0.0743, 0.8857], ["Hf", 0.3847, 0.291, 0.6395], ["Hf", 0.2123, 0.5609, 0.7084], ["O", 0.6791, 0.2252, 0.8631], ["Hf", 0.7994, 0.6082, 0.744], ["O", 0.6239, 0.6179, 0.7204], ["Hf", 0.6828, 0.8982, 0.6291], ["Hf", 0.2545, 0.3154, 0.8001], ["O", 0.8866, 0.8557, 0.9831], ["Hf", 0.1039, 0.6321, 0.55], ["Hf", 0.371, 0.6259, 0.6198]]}, "definitions": "The barrier for holes is the channel's valence edge less the insulator's, and that for electrons is the insulator's conduction edge less the channel's. By our own rule, the glass's valence edge passes over one filled level for every 20 anions, which in oxides usually puts it 0.2 to 0.7 eV under the highest, and with nitrogen can put it further. Its conduction edge passes over up to as many empty levels that are spread over fewer than ten atoms.", "run_times": ["r²SCAN and HSE06 on the channel's crystal in our DFT code (8 atoms): 26 s on 16 vCPUs (Intel Xeon).", "melt, quench and vibrations of the glass with PET-MAD, 6 runs (98 atoms): 1,162 to 2,651 s each on 4 vCPUs (AMD EPYC, Intel Xeon).", "r²SCAN relaxation of the glass in our DFT code, 6 runs (98 atoms): 187 to 298 s each on 16 vCPUs (AMD EPYC).", "levels of the glass in our DFT code, once with HSE06 and twice with dielectric-dependent PBE0, 6 runs (98 atoms): 358 to 426 s each on 16 vCPUs (AMD EPYC).", "melt and quench of the insulator on the channel with PET-MAD, 10 runs (216 atoms): 717 to 1,215 s each on 16 vCPUs (AMD EPYC, Intel Xeon).", "r²SCAN relaxation of the stack in our DFT code, 10 runs (216 atoms): 126 to 201 s each on 16 vCPUs (AMD EPYC, Intel Xeon)."]}